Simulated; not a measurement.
{"formula": "RuGe", "space_group": "P2_13", "property": "point defect", "of": {"defect": "Sb on Ge's site"}, "method": {"name": "r²SCAN supercell at one k-point, searched from several starting structures in PBEsol, corrected for its size, and set against HSE06's band edges", "program": "VASP 6.6.1, with our DFT code for the band edges and the permittivity, and pydefect 0.10.1 for the correction", "known_error": "Twenty donors' levels were 0.15 eV from measured ones on average, but the seven deeper than 0.1 eV were 0.4 off and the worst 1.4; formation energies were 0.5 eV off for Schottky and Frenkel pairs, nearly all in halides, and a like calculation of neutral oxygen vacancies was 0.8 eV off."}, "notes": ["Charges from +1 to −1 were calculated, in a supercell of 64 atoms whose images lie 9.7 Å apart. There, at one mean-value k-point, away from Γ, VASP relaxed eight defect structures with PBEsol, and then, with r²SCAN, the best at each charge that the defect held. A relaxation stops, often at its first step in the second functional, once it is predicted to gain under 4 meV more in the first or 8 meV in the second, and that gain is counted. One that runs out of steps may have up to 50 meV left. The size correction (after Kumagai and Oba) uses a static permittivity of 54, from our DFT code's perturbation theory with r²SCAN. That functional gives this crystal a direct gap of only 0.29 eV, so the permittivity is a rough one, from a coarse k-mesh that avoids the points of high symmetry.", "Only the nearest neighbours are listed, so longer bonds may be left out.", "The remaining notes are on the crystal's structure and ground state.", "In an intermetallic compound, boride, carbide or silicide of a transition metal, the gap in r²SCAN can be too wide as well as too narrow."], "caution": "Some of these results are doubtful; see the notes after them.", "structure": {"cell": {"a": 4.854}, "sites": [["Ru", "4a", 0.3727, 0.3727, 0.3727], ["Ge", "4a", 0.6639, 0.6639, 0.6639]], "relaxed_in": "r²SCAN", "starting_structure": "a calculated one from the Materials Project"}, "values": {"host_band_gap_eV": 0.61, "stable_charges": [1, 0], "further_charges_may_be_stable": true, "transition_levels": [{"charges": "+1/0", "above_valence_band_eV": null, "below_conduction_band_eV": null}], "formation_energy_with_fermi_level_at_valence_band_top_eV": {"+1": 0.6, "0": null}, "formation_energy_with_fermi_level_in_mid_gap_eV": 0.9, "growth_for_these_energies": {"favours_the_defect": "most", "chemical_potentials_from_elements_at_0_K_eV": {"Sb": -0.43, "Ge": -0.54}, "in_equilibrium_with": ["the phases into which the crystal would decompose, in its place", "elemental Ru", "solid RuSb₂ from the Materials Project"]}}, "ground_state": {"method": "r²SCAN", "program": "our DFT code", "energy_above_hull_meV_per_atom": 7, "magnetic_order": "none"}, "notes_on_the_results": {"notes": ["Aligned by the mean electrostatic potential, HSE06's valence-band top lies 0.24 eV below r²SCAN's, and its conduction-band bottom 0.19 eV above r²SCAN's, whose gap is 0.19 eV with the supercell's settings. Unless it is said below, a deep level stays put while those edges move, so its depth changes by that edge's shift.", "The level (+1/0) isn't settled: at a charge of 0, no state was found that holds its electron, but with a calculated band mass of 20 free-electron masses that would be bound too tightly for a hydrogen-like model. It isn't known whether the defect can turn negative.", "At a charge of +1, it has 7 Ru at 2.53 to 2.80 Å and 6 Ge at 3.06 Å, where Ge had 7 Ru at 2.45 to 2.80 Å and 6 Ge at 3.02 Å.", "These energies put the crystal 7 meV per atom above its competing phases of other formulas, which is within the functional's error, so it is taken as level with them, which narrows the chemical potentials' range or fixes them.", "These further numbers aren't settled. With a calculated band mass of 20 free-electron masses, a hydrogen-like model would bind the electron at a charge of 0 by roughly 0.092 eV, though it doesn't hold for so tight an orbit.", "These numbers aren't settled, and are only for information. With the Fermi level at the valence-band top, the formation energy came out at 1.17 eV or less at a charge of 0. A bound isn't a run's energy, but that of the next charge with a weakly bound carrier added.", "The remaining notes are on the crystal's structure and ground state.", "Learned potentials relaxed some other structures of this formula and put them higher, and DFT didn't calculate them, so one may still be lower."]}, "run_times": {"this_property": ["Our DFT code, r²SCAN single point (8 atoms, 5×5×5 k-mesh): 4 s on 4 vCPUs (AMD EPYC 9R45).", "Our DFT code, HSE06 single point with band energies, 4 runs (8 atoms, 128 k-points): from 33 s (bands at 2 k-points) to 2.5 min (bands at 15 k-points) on 16 vCPUs (AMD EPYC), summing to 7.3 min.", "Our DFT code, r²SCAN single point with band energies (8 atoms, 250 k-points, bands at 4 k-points): 8 s on 4 vCPUs (AMD EPYC).", "Our DFT code, r²SCAN DFPT permittivity and Born charges with their ground state (8 atoms, 5×5×5 k-mesh): 4.9 min on 4 vCPUs (AMD EPYC).", "Our DFT code, r²SCAN DFPT Γ-point phonons with their ground state (8 atoms, 5×5×5 k-mesh): 17 min on 4 vCPUs (AMD EPYC).", "pydefect, finite-size charge corrections, 7 runs: 2 to 3 s each on 4 vCPUs (AMD EPYC), summing to 17 s.", "Its runs, timed or not, include those on the perfect crystal, and any on an element, but not those behind its hull of competing phases."]}}